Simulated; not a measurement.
{"film": "TiN", "face": "TiN(100)", "precursor": "TiI4", "co_reactants": ["NH3", "H2"], "about": "A calculated cycle of thermal atomic layer deposition (ALD), in growth on one face of the film itself, so it says nothing of nucleation on another material. Its values are calculated, and use a measurement only where they say so. The precursor and the process may never have been tried, and volatility wasn't calculated. * marks an adsorbed species, (g) a gas and (s) a solid. Formulas show which atoms are joined, and no multiple bonds.", "caveat": "In rev-vdW-DF2's tests of this slab with Cl, CO and an adatom, a finer k-mesh than the energies' moved an energy of adsorption by up to 0.03 eV (1.4%), a wider cell (where the site was the same) by 0.010 eV (0.5%), and more held layers by 0.12 eV (6.2%), where the percentages are of those energies' mean size. Its low work function can bring the program's warning of density in the vacuum, but 7.5 Å more vacuum moved the energies of NH₃, NH₂ and Br by under 0.001 eV (0.1% of their binding). Vibrations are taken on a rigid slab, so by the reduced mass the stretch of a bond to one of its N, other than H's, can be a quarter or more too low.", "series": ["Thermal ALD on TiN(100) with NH3 and then H2, in which the metal's precursor changes", "Thermal ALD on TiN(100) from TiI4, in which the co-reactant changes", "Thermal ALD from TiI4 and NH3 and then H2, in which the film or its face changes"], "conditions": "TiI4 at 10 Pa for 2 s, then NH3 at 100 Pa for 10 s, then H2 at 100 Pa for 10 s, each followed by 5 s in vacuum.", "method": {"slab": "The slab was cut from the crystal at rev-vdW-DF2's lattice (a = 4.230 Å), and is 6.4 Å thick, with its lowest 50% of atoms held and N and Ti outermost. In rev-vdW-DF2 it had the lowest surface energy of 6 endings with the film's own formula, of 6 low-index faces that aren't polar, each in its smallest cell.", "dft": "Plane-wave PAW DFT in our DFT code. Each adsorbed fragment and each step was calculated alone on a slab about 11 to 14 Å wide. Learned potentials proposed poses and paths, and rev-vdW-DF2 gave the structures and the adsorbates' harmonic vibrations. r²SCAN+rVV10, optB88-vdW and RPBE are single points on those. optB88-vdW is close kin to rev-vdW-DF2, so their agreement shows little. RPBE has no dispersion, and can leave a molecule unbound on those structures, which acts as a false barrier to its landing, so its kinetics means little for bulky precursors.", "network": "The steps were listed by rule: the loss of each ligand, the scissions of small fragments, chosen transfers of H and of ligands, and the ways to volatile products. A step outside that list may be faster. A metal complex or silane that any of our cycles doses is taken only in the pose in which it lands, even where a step makes it on the face. Some have a form that is lower by 0.2 to about 2 eV, so such a step can be far too slow. On a nitride the metal can also take one NH3, or a fragment of it, which may have fewer H as ligands leave. It keeps that while its other ligands leave in one assumed order. The metal and its N then join a nitride as at a kink, bare or with one adsorbed O, or in the further run with one halogen, and nitrides can grow in every run. No N bridges two adsorbed metal atoms, and the slab's own N can be bonded to, but leaves only by way of the solid. An amine or a hydrazine gives the metal N only by breaking on the face. For crowding, species with only N, H and the metal count as a co-reactant's, whichever reactant brought their N.", "rates": "Harmonic transition-state theory, on the adsorbates' own modes less a saddle's lowest, with those under 50 cm⁻¹ raised to that, and ideal gases with their full entropy. There's no tunnelling, and equivalent paths count once. Diffusion and a molecule's landing in its adsorbed state are assumed to have no barrier. An atom joins or leaves a solid, with no barrier, as a bare adatom. On a flat face a lone one usually lies well above the solid, so the last ligand may leave more easily at a real step or island. A metal atom can also do so with one of the face's O, as at a kink, and in a further run with one halogen. Either can give etching, which may or may not be real. Where DFT's layers of a compound film's own elements, or of Al or Zn, gather into islands, atoms also pass straight between those and the solids, which can speed etching as well as growth, though a step's values are a lone adatom's. Other atoms first have to leave theirs.", "simulation": "Our own mean-field rate equations, with 15 sites a nm² and nothing fitted to measurements, ran from the clean face for up to 100 cycles. Residues can go on building up for thousands, so even a growth that isn't marked as still changing may later fall, or stop. By-products never return, one with a metal, Si or B but no C or H leaves no faster than its vapour pressure in that functional allows (where it isn't also a reactant, and the calculated solids and 100 Pa of O2 can make it up; RPBE's is often many powers of ten above the others', and can give false etching), and the face keeps its structure. In a cycle, residues stay on top and block the face, and a solid that their chemical potentials favour is only noted. The precursor was also run by itself, on the steps that all its cycles on this face share, and once more with its metal's carbides, nitrides, oxides and phosphides free to grow and one atomic layer of the film within reach. Any carbon of its own can also become graphite, with no barrier, in a third such run, and in no other. In those three its own O, and its N except on a nitride, are crowded as its other fragments are. No other solid has a surface of its own, so the model can miss the growth of an oxide that ends a real window. The cycles ended sooner only where they repeated exactly, or were very slow to integrate. Any others are marked as still changing if their deposit varied by over 5% plus 0.005 atoms a nm² in the last 30, unless they swing. A swing's mean can depend on the time steps. The metal and each calculated compound of the film's two elements can grow, with no barrier to nucleation or to mixing, though a bare metal atom reaches a compound only through its pure solid, and one atomic layer of the earlier film can react in each cycle, or in the whole of a reactant's run by itself. Many windows rest on that depth. Bare foreign adatoms that are under 1e-20 a site name no solid, unless the face also holds islands of them, or bare carbon chains. A gas whose solids weren't calculated is assumed to have another halide's vapour pressure: TiI3 takes TiBr3's. In rev-vdW-DF2 at 300 °C, 37 pairs of one metal's like chlorides, bromides and iodides, of which at least one was under 100 Pa, differed by a mean 0.8 powers of ten (6% of the free energy of vaporisation), and Mo's and Rh's fluorides by up to 4.", "crowding": "A fragment's binding weakens as in DFT's layers of it, or of one with the same two or more atoms other than H, and steeply beyond the densest, which a small cell can make too sharp for a large ligand. Any other, and NH3, is raised by the layer's spreading pressure times its van der Waals footprint, and if it's volatile by at most its binding. Any attraction in DFT's layers is left out, unless single atoms gather into islands. A gas with a calculated vapour pressure counts as volatile above 1e-4 Pa, a sharp switch that can itself start or stop the growth. Only this cycle's own layers lend their curves, so another cycle on this face may crowd the same fragment differently. A molecule that may lie on top of the layer takes almost no room, so one that evaporates slowly can pile up past a layer. A metal complex's saddle is raised as its reactants are, and any other by the mean of its two sides. There are no hydrogen bonds between unlike species, so NH3 and H2O are hindered too much. In 5678 of our rev-vdW-DF2 calculations of a fragment or a saddle in a layer of another, made after this rule was chosen, the mean rise was 0.52 eV, and 0.80 eV by this rule, whose mean error was 0.50 eV (77% of the rises' mean size). 40% of those layers were of O, CO, Cl or F, and 75% on pure metals. A full layer can jam, since a step's products need their whole size in it, which can give a false lack of growth. Growth can be very sensitive to those sizes: making one residue 7% smaller cut one cycle's a hundredfold, and giving fragments that differ only in H their own sizes, in place of one, moved some onsets by over 200 K, in several functionals alike. The model also assumes that H crowds only H, that bare metal atoms crowd only each other, that a co-reactant's own O, N, halogen, Si, B, Al or Zn species crowd only each other (but for O beside a halide or oxide precursor), and that all the rest crowd each other. In DFT's layers those groups do crowd each other. The assumption stands in for a real layer's defects and for reactions on top of it, so the groups' amounts can add up to more than a real face holds. One further run has a single group."}, "checks_against_measurements": ["This model missed our pass mark against published processes (70% of each outcome right, and temperatures within 50 K, better than guessing their median and 75% in order). So did an earlier version, whose cases guided its changes. It ran at its own doses, on flat faces, and is fitted to no case, but wasn't built blind to any. Growth counted, self-limited or not, at any temperature that the paper tried, unless one foreign solid stayed favoured. The figures are rev-vdW-DF2's. Its new cases are too few for a pass. Of 6 processes that grew the metal, it grew it in 3, but all of those are just old cases with one more dose. In 6 that grew an oxide or a nitride, it grew no metal, but nothing else either. For 7 precursors, its temperatures of decomposition were a mean 219 K from the published ones (42% of the absolute temperature; +162 K with its sign), or 120 K (23%; +40 K) if their carbon can become graphite, against 85 K for guessing their median. Many of the published ones are only upper bounds, and one is disputed. On the old cases, which are no test of the changes, it grew the metal in 19 of the 24 that did (RPBE in 4, and rev-vdW-DF2 in 2 if every adsorbate crowds every other), and wrongly in 3 of the 11 that didn't. It was off by 78 K (16%; +58 K) in 18 lowest reported temperatures of growth, against 47 K for guessing, and by 267 K (50%; +255 K) in 8 of decomposition, or 126 K (24%; +37 K) with graphite, against 86 K. Temperatures outside 50 to 650 °C count as those ends, and without graphite 9 of the 15 precursors didn't decompose below 650 °C. Most of the processes that grew the metal burn the ligands of Ru, Rh or Ir, and none confirms the model's growth from a chloride, or of a silicide or an aluminide.", "The model also missed our pass mark on published processes for Co, Cu, Ni, Pt, W and four nitrides, with no silicide or aluminide among them. They were listed beforehand, but the model was then changed after runs on closely related cycles, and a few weren't calculated. In rev-vdW-DF2 it grew the metal in 13 of 15 that did (7 if every adsorbate crowds every other, and 4 in RPBE), though two of those were only a Cu precursor's own decomposition. The count stayed at 13 until more of nitrogen's steps were added, which made it 14, but that came after these results had been seen, so the gain is no test. It grew the metal in just 2 of 12 more that had been set aside as poorer tests. It grew a conducting nitride in 2 of 10 that did, and only from 450 °C. Of 28 that gave an oxide, another nitride or nothing, it wrongly grew the conductor in 11 (4 with that crowding), and nothing in 14. With O₂ or O₃ as the only co-reactant, all 12 processes of Co, Cu, Ni and W really gave oxides, but it gave the metal in 7. It was off by a mean 122 K (23% of the absolute temperature; +89 K with its sign) in 11 lowest reported temperatures of growth, most of all on the nitrides, against 79 K for guessing their median. In 11 temperatures of decomposition, many only bounds and none on Cu or Ni, it was off by 264 K (51%; +264 K), or 135 K (26%; +84 K) with graphite, against 66 K. Those figures count as 650 °C the 2 that didn't grow below that, and the 7 that didn't decompose (1 with graphite).", "Against the tabulated enthalpies of 26 whole reactions of 12 precursors (halides, carbonyls and RuO₄), for each molecule of precursor, the mean absolute error was 1.57 eV (47% of the mean size) in rev-vdW-DF2, 1.59 (47%) in r²SCAN+rVV10, 1.94 (57%) in optB88-vdW and 1.76 (52%) in RPBE. Every one was too far uphill in every method, so the methods' spread doesn't show this error. VASP repeated three of them in all but RPBE, and was a further 0.05 to 0.36 eV uphill (2% to 13% of the error). In rev-vdW-DF2, 93 differences between them of over 0.3 eV (5.1 on average) were 15% off, and 95% had the right sign. So rev-vdW-DF2 missed our pass mark (0.5 eV and 15%). For 3 that burn two precursors' ligands, the mean absolute error was 5.53 eV (8.9% of the mean size) in rev-vdW-DF2, 4.46 (7.1%) in r²SCAN+rVV10, 5.67 (9.1%) in optB88-vdW and 4.88 (7.8%) in RPBE. So rev-vdW-DF2 missed our pass mark (the same).", "Against 15 barriers of small molecules on Ru, Rh, Ir and NiAl, derived from measurements (three are those of functionals that match molecular beams, one of them RPBE), the mean absolute error was 0.41 eV (46% of the mean size) in rev-vdW-DF2, 0.50 (55%) in r²SCAN+rVV10, 0.35 (39%) in optB88-vdW and 0.16 (18%) in RPBE. On average rev-vdW-DF2 put the 7 from the gas 0.56 eV (77%) too low, the 5 splittings on the surface 0.29 eV (31%) too low and the 3 recombinations 0.28 eV (22%) too high. In rev-vdW-DF2, 29 differences between them of over 0.2 eV (0.87 on average) were 58% off, and 86% had the right sign. So rev-vdW-DF2 missed our pass mark (0.2 eV and 25%, with differences under 50% off and 85% right in sign). RPBE met it. Trends between faces are barely tested. No measured case had a halogen, a precursor or a large ligand, or was on Mo or a silicide.", "Against 9 binding energies of H, O and small molecules on Ru, Rh and Ir, derived from measurements, the mean absolute error was 0.33 eV (29% of the mean size) in rev-vdW-DF2, 0.49 (43%) in r²SCAN+rVV10, 0.33 (29%) in optB88-vdW and 0.29 (25%) in RPBE. In rev-vdW-DF2, all of them were too strong. RPBE's error is mostly that of NH₃ and two alkanes, which it binds too weakly or not at all. In rev-vdW-DF2, 7 differences between them of over 0.2 eV (0.61 on average) were 25% off, and 100% had the right sign. So rev-vdW-DF2 missed our pass mark (0.2 eV and 25%, with differences under 50% off and 85% right in sign). Trends between faces are barely tested. No measured case had a halogen, a precursor or a large ligand, or was on Mo or a compound."], "this_network": {"fragments": 51, "steps": {"with a saddle": 89, "with no saddle on their lowest proposed path": 11, "with an estimated top": 8, "dropped, since a fragment of theirs falls apart by itself": 1, "left out for want of a value": 4}, "layers": 7, "left_out": ["Ti(NH2)I4* + H* → Ti(NH2)I3* + HI*", "Ti(NH3)I3* → Ti(NH2)(HI)I2*", "Ti(NH2)I2* → Ti(HI)(NH)I*", "Ti(NH2)I* → Ti(HI)(NH)*"]}, "how_steps_are_given": "Each functional's list is the reaction energy and the barrier (electronic, in eV), and log10 of the rate constant per second at 200, 300 and 400 °C. All are for the bare face, and count from reactants that lie apart, so crowding changes them. A rate is the constant times each reactant's coverage, and a landing's is for one site at its dose's pressure. The bonds and the prefactor are rev-vdW-DF2's, and the prefactor goes with the electronic barrier at 300 °C. The lists of fastest steps rank only scissions, chosen transfers and desorption, and not additions or most other reverse steps, which may be faster.", "cycle": {"simulation": "rev-vdW-DF2's at 400 °C", "outcome": "no growth of TiN", "route": "A closed route for one unit of film, which doesn't run at any useful rate. It's pieced together from the commonest steps in any of that simulation's cycles, with a preference for taking up a co-reactant and for ordinary by-products.", "net": {"reaction": "TiI4(g) + 1/2 H2(g) + NH3(g) → TiN(s) + 4 HI(g)", "electronic energy, and free energy at 200, 300 and 400 °C with each gas at 1 bar, in eV": {"rev-vdW-DF2": [1.51, 0.28, 0.11, -0.06], "r²SCAN+rVV10": [1.69, 0.46, 0.29, 0.12], "optB88-vdW": [1.65, 0.42, 0.25, 0.08], "RPBE": [2.14, 0.91, 0.74, 0.56]}, "agreement": "The functionals agree on the sign at 300 °C, where they differ by up to 0.63 eV, or 181% of its mean size."}, "doses": [{"dose": "TiI4", "sum": "TiI4(g) → TiI3* + I*", "steps": [{"step": "TiI4(g) → TiI4*", "rev-vdW-DF2": [-1.92, 0.0, 3.5, 3.5, 3.5], "r²SCAN+rVV10": [-2.62, 0.0, 3.5, 3.5, 3.5], "optB88-vdW": [-2.16, 0.0, 3.5, 3.5, 3.5], "RPBE": [-0.71, 0.0, 3.5, 3.5, 3.5]}, {"step": "TiI4* → TiI3* + I*", "note": "Its top is the highest of several saddles.", "rev-vdW-DF2": [-1.39, 0.03, 11.7, 11.8, 11.8], "r²SCAN+rVV10": [-1.43, 0.03, 11.7, 11.8, 11.8], "optB88-vdW": [-1.34, 0.04, 11.6, 11.7, 11.7], "RPBE": [-0.9, 0.19, 10.0, 10.3, 10.6], "bonds_at_the_saddle": "Ti–I 2.71 Å", "log10_prefactor": 12.0}]}, {"dose": "NH3", "sum": "TiI3* + NH3(g) + 2 I* → Ti(NH)I3* + 2 HI(g)", "steps": [{"step": "NH3(g) → NH3*", "rev-vdW-DF2": [-0.86, 0.0, 5.3, 5.2, 5.2], "r²SCAN+rVV10": [-0.93, 0.0, 5.3, 5.2, 5.2], "optB88-vdW": [-0.89, 0.0, 5.3, 5.2, 5.2], "RPBE": [-0.37, 0.0, 5.3, 5.2, 5.2]}, {"step": "NH3* → NH2* + H*", "rev-vdW-DF2": [0.78, 1.06, 2.4, 4.1, 5.2], "r²SCAN+rVV10": [0.55, 1.03, 2.7, 4.3, 5.4], "optB88-vdW": [0.64, 1.08, 2.1, 3.8, 5.0], "RPBE": [0.67, 1.1, 1.9, 3.7, 4.9], "bonds_at_the_saddle": "N–H 1.51 Å", "log10_prefactor": 13.3}, {"step": "TiI3* + NH2* → Ti(NH2)I3*", "rev-vdW-DF2": [-1.54, 0.13, 10.6, 10.9, 11.0], "r²SCAN+rVV10": [-1.45, 0.18, 10.1, 10.4, 10.7], "optB88-vdW": [-1.5, 0.14, 10.5, 10.8, 11.0], "RPBE": [-1.24, 0.3, 8.8, 9.4, 9.8], "bonds_at_the_saddle": "Ti–N 4.12 Å", "log10_prefactor": 12.0}, {"step": "Ti(NH2)I3* → Ti(NH)I3* + H*", "rev-vdW-DF2": [0.73, 1.27, 0.9, 3.0, 4.5], "r²SCAN+rVV10": [0.58, 1.32, 0.4, 2.6, 4.2], "optB88-vdW": [0.63, 1.34, 0.2, 2.4, 4.0], "RPBE": [0.67, 1.36, 0.0, 2.3, 3.9], "bonds_at_the_saddle": "N–H 1.39 Å", "log10_prefactor": 14.2}, {"step": "H* + I* → HI*", "times": "2", "rev-vdW-DF2": [1.23, 1.26, 0.3, 2.7, 4.5], "r²SCAN+rVV10": [1.61, 1.64, -3.7, -0.6, 1.6], "optB88-vdW": [1.35, 1.38, -1.0, 1.7, 3.6], "RPBE": [1.29, 1.33, -0.3, 2.2, 4.0], "bonds_at_the_saddle": "I–H 1.65 Å", "log10_prefactor": 13.8}, {"step": "HI* → HI(g)", "times": "2", "rev-vdW-DF2": [0.37, 0.37, 11.2, 11.7, 12.1], "r²SCAN+rVV10": [0.43, 0.43, 10.5, 11.1, 11.6], "optB88-vdW": [0.43, 0.43, 10.5, 11.2, 11.6], "RPBE": [-0.07, 0.0, 13.0, 13.1, 13.1], "log10_prefactor": 15.0}]}, {"dose": "H2", "sum": "Ti(NH)I3* + 1/2 H2(g) → TiN(s) + 2 HI(g) + I*", "steps": [{"step": "Ti(NH)I3* → Ti(NH)I2* + I*", "rev-vdW-DF2": [0.35, 0.45, 7.8, 8.7, 9.3], "r²SCAN+rVV10": [0.32, 0.47, 7.6, 8.5, 9.1], "optB88-vdW": [0.32, 0.43, 8.1, 8.9, 9.4], "RPBE": [0.03, 0.37, 8.7, 9.4, 9.9], "bonds_at_the_saddle": "Ti–I 4.25 Å", "log10_prefactor": 12.7}, {"step": "Ti(NH)I2* → TiNI2* + H*", "rev-vdW-DF2": [0.75, 1.23, 0.5, 2.5, 4.0], "r²SCAN+rVV10": [0.59, 1.25, 0.2, 2.3, 3.8], "optB88-vdW": [0.65, 1.29, -0.2, 2.0, 3.5], "RPBE": [0.7, 1.31, -0.5, 1.8, 3.4], "bonds_at_the_saddle": "N–H 1.36 Å", "log10_prefactor": 13.3}, {"step": "TiNI2* → TiNI* + I*", "rev-vdW-DF2": [1.02, 1.31, -1.4, 1.0, 2.7], "r²SCAN+rVV10": [0.86, 1.29, -1.2, 1.2, 2.9], "optB88-vdW": [0.97, 1.29, -1.2, 1.2, 2.9], "RPBE": [0.82, 1.34, -1.7, 0.8, 2.5], "bonds_at_the_saddle": "Ti–I 4.55 Å", "log10_prefactor": 12.5}, {"step": "TiNI* → TiN* + I*", "note": "Its lowest proposed path had no saddle. Any further barrier is the height of a pose on that path over the lowest one.", "rev-vdW-DF2": [0.95, 1.03, 2.2, 4.2, 5.6], "r²SCAN+rVV10": [1.12, 1.23, 0.0, 2.4, 4.1], "optB88-vdW": [0.94, 1.02, 2.3, 4.2, 5.6], "RPBE": [0.99, 1.13, 1.1, 3.3, 4.8], "log10_prefactor": 13.2}, {"step": "H2(g) → H2*", "times": "1/2", "rev-vdW-DF2": [-0.12, 0.0, 5.6, 5.6, 5.6], "r²SCAN+rVV10": [-0.17, 0.0, 5.8, 5.7, 5.7], "optB88-vdW": [-0.13, 0.0, 5.7, 5.7, 5.7], "RPBE": [0.07, 0.07, 3.5, 3.9, 4.2]}, {"step": "H2* → 2 H*", "times": "1/2", "rev-vdW-DF2": [0.61, 0.89, 2.6, 4.2, 5.2], "r²SCAN+rVV10": [0.36, 0.85, 3.1, 4.5, 5.5], "optB88-vdW": [0.51, 0.94, 2.0, 3.7, 4.8], "RPBE": [0.54, 0.94, 2.1, 3.7, 4.8], "bonds_at_the_saddle": "H–H 1.19 Å", "log10_prefactor": 11.9}, {"step": "TiN* → TiN(s), as at a kink, with no saddle by assumption", "reaction_energy_eV": {"rev-vdW-DF2": -4.02, "r²SCAN+rVV10": -4.18, "optB88-vdW": -3.94, "RPBE": -3.71}}, {"step": "H* + I* → HI*", "times": "2", "values": "as above"}, {"step": "HI* → HI(g)", "times": "2", "values": "as above"}]}]}, "competing_reactions": {"fastest_steps_of_each_reactant_and_ligand": {"TiI4*": [{"step": "TiI4* → TiI3* + I*", "values": "as above"}, {"step": "TiI4* + H* → TiI3* + HI*", "note": "Its top is the highest of several saddles.", "rev-vdW-DF2": [-0.15, 0.31, 7.5, 8.3, 8.8], "r²SCAN+rVV10": [0.19, 0.43, 6.2, 7.2, 7.9], "optB88-vdW": [0.01, 0.42, 6.3, 7.3, 7.9], "RPBE": [0.39, 0.54, 5.0, 6.2, 7.0], "bonds_at_the_saddle": "Ti–I 2.69 Å, I–H 2.85 Å", "log10_prefactor": 11.0}, {"step": "TiI4* → TiI4(g)", "rev-vdW-DF2": [1.92, 1.92, -2.7, 0.7, 3.0], "r²SCAN+rVV10": [2.62, 2.62, -10.1, -5.4, -2.2], "optB88-vdW": [2.16, 2.16, -5.3, -1.4, 1.2], "RPBE": [0.71, 0.71, 10.3, 11.4, 12.2], "log10_prefactor": 17.6}], "NH3*": [{"step": "NH3* + NH* → 2 NH2*", "rev-vdW-DF2": [-0.42, 0.0, 13.0, 13.1, 13.1], "r²SCAN+rVV10": [-0.51, 0.0, 13.0, 13.1, 13.1], "optB88-vdW": [-0.43, 0.0, 13.0, 13.1, 13.1], "RPBE": [-0.42, 0.04, 12.9, 12.7, 12.5], "bonds_at_the_saddle": "N–H 1.29 Å, N–H 1.34 Å", "log10_prefactor": 13.1}, {"step": "NH3* + N* → NH2* + NH*", "rev-vdW-DF2": [-0.68, 0.15, 11.6, 11.6, 11.6], "r²SCAN+rVV10": [-0.97, 0.11, 12.0, 12.0, 11.9], "optB88-vdW": [-0.91, 0.16, 11.4, 11.5, 11.5], "RPBE": [-1.06, 0.24, 10.6, 10.8, 11.0], "bonds_at_the_saddle": "N–H 1.23 Å, N–H 1.40 Å", "log10_prefactor": 12.9}, {"step": "NH3* → NH3(g)", "rev-vdW-DF2": [0.86, 0.86, 7.0, 8.4, 9.3], "r²SCAN+rVV10": [0.93, 0.93, 6.2, 7.7, 8.8], "optB88-vdW": [0.89, 0.89, 6.7, 8.1, 9.1], "RPBE": [0.37, 0.37, 12.2, 12.7, 13.0], "log10_prefactor": 15.9}, {"step": "NH3* → NH2* + H*", "values": "as above"}], "H2*": [{"step": "H2* → H2(g)", "rev-vdW-DF2": [0.12, 0.12, 13.0, 13.1, 13.1], "r²SCAN+rVV10": [0.17, 0.17, 12.6, 12.7, 12.8], "optB88-vdW": [0.13, 0.13, 13.0, 13.1, 13.1], "RPBE": [-0.07, 0.0, 13.0, 13.1, 13.1], "log10_prefactor": 14.1}, {"step": "H2* → 2 H*", "values": "as above"}, {"step": "H2* + I* → HI* + H*", "note": "Its lowest proposed path only rose, with no saddle, so the barrier is a lower bound for that path.", "rev-vdW-DF2": [1.85, 1.85, -6.4, -3.1, -0.9], "r²SCAN+rVV10": [1.97, 1.97, -7.7, -4.2, -1.8], "optB88-vdW": [1.86, 1.86, -6.5, -3.3, -1.0], "RPBE": [1.84, 1.84, -6.6, -3.3, -1.0], "log10_prefactor": 13.1}]}, "the_precursor_alone": {"about": "One dose and purge of the precursor on the clean face at 400 °C, in rev-vdW-DF2's simulation.", "gases_given_off_less_taken_up_per_nm2": {"TiI4(g)": -1.7, "TiI3(g)": 0.7, "I2(g)": 0.0076}, "left_on_each_nm2": {"I*": 1.6, "TiI3*": 0.96}, "one_of_its_routes": "TiI4(g) → TiI3* + I*", "steps": [{"step": "TiI4(g) → TiI4*", "values": "as above"}, {"step": "TiI4* → TiI3* + I*", "values": "as above"}]}, "by_thermodynamics": {"about": "Each reactant's most favourable overall reaction by itself or with the film, whatever its rate, among the calculated solids and this network's gases, by rev-vdW-DF2's free energy at 300 °C.", "TiI4": "none", "NH3": {"reaction": "NH3(g) → 3/2 H2(g) + 1/2 N2(g)", "electronic energy, and free energy at 200, 300 and 400 °C with each gas at 1 bar, in eV": {"rev-vdW-DF2": [0.84, -0.01, -0.12, -0.24], "r²SCAN+rVV10": [0.99, 0.14, 0.03, -0.09], "optB88-vdW": [0.77, -0.08, -0.19, -0.31], "RPBE": [0.8, -0.05, -0.16, -0.28]}, "agreement": "The functionals disagree on the sign at 300 °C, where they differ by up to 0.22 eV, or 176% of its mean size."}, "H2": "none"}, "decomposition_in_the_gas": {"method": "Single points in Gaussian bases in our DFT code, on PBE0-D3(BJ) structures, for the single steps that a search with the learned potential OrbMol-v2 found likeliest. Saddles have transition-state theory's rates, and bonds that break without one a ceiling, from rejoining at every collision. The rates are for 10 Pa of the vapour in 100 Pa of N2, and are forward ones alone, so less is lost where the products rejoin. Surfaces, chains and routes of several steps aren't counted, and can be far faster. Against 5 measured rates of silanes' and aluminium alkyls' eliminations at high pressure, the rates were off by a mean factor of 18.1 in ωB97M-V, 19.8 in PBE0-D3(BJ) and 86.0 in r²SCAN-D4. As free-energy barriers, in ωB97M-V, 8 differences between them of over 0.2 eV (0.68 on average) were 29% off, and 100% had the right sign. So ωB97M-V missed our pass mark (tenfold, with differences under 50% off and 85% right in sign). No transition metal's rate was checked, nor the slowing at low pressure. These rates aren't in the simulation.", "TiI4": {"fastest_at_400_°C": "TiI4 → TiI3 + I", "doubts": ["Some of these results are doubtful; see the notes after them."], "log10 of a ceiling on the calculated channels' forward rate per second at 200, 300 and 400 °C": {"ωB97M-V": [-5.8, -2.7, -0.6], "PBE0-D3(BJ)": [-9.5, -5.7, -3.1], "r²SCAN-D4": [-12.3, -7.9, -4.9], "ωB97M(2)": [-12.8, -8.3, -5.2], "CCSD(T)": [-11.4, -7.2, -4.3]}, "notes_on_the_results": {"doubts": ["ωB97M-V's energy of TiI4 → TiI3 + I is 59 kJ/mol below CCSD(T)'s 280 (both electronic), so the main value is unsure."]}}, "NH3": {"fastest_at_400_°C": "NH3 → NH2 + H", "log10 of a ceiling on the calculated channels' forward rate per second at 200, 300 and 400 °C": {"ωB97M-V": [-38.2, -29.6, -23.6], "PBE0-D3(BJ)": [-36.8, -28.6, -22.7], "r²SCAN-D4": [-36.3, -28.1, -22.3], "ωB97M(2)": [-38.4, -29.8, -23.8], "CCSD(T)": [-37.9, -29.4, -23.5]}}, "H2": {"fastest_at_400_°C": "H2 → 2 H", "log10 of a ceiling on the calculated channels' forward rate per second at 200, 300 and 400 °C": {"ωB97M-V": [-39.8, -31.6, -25.8], "PBE0-D3(BJ)": [-38.0, -30.1, -24.5], "r²SCAN-D4": [-39.4, -31.3, -25.6], "ωB97M(2)": [-39.8, -31.6, -25.8], "CCSD(T)": [-40.2, -31.9, -26.1]}}}}, "simulated_growth": {"about": "Simulated every 25 °C. Growth is the metal's atoms a nm² in the last cycle, and counts from 0.15. It's unlimited, as in chemical vapour deposition, if it's over 30 or if a dose of the precursor by itself still deposits over a quarter as much after 200 to 1,900 s of it, on the shared steps, which lack any traps or routes that this cycle's add. That deposit may then still be changing, by tenfold or more. What one reactant deposits otherwise is named at about that share, and etching is a net loss of the metal. Such rates assume an endless supply of gas. Self-limited growth needn't be saturated, since the cycle may clear the residues that stop a reactant by itself. A window is where growth is self-limited, the metal's share of the deposit is within 9 at.% of the film's, the precursor doesn't go on depositing with its residues, and no foreign solid is named. One is named only if it's favoured at the end of every dose (in unlimited growth, of the precursor's), among the elements and the incomplete set of compounds, nearly all binary, that were calculated. The face also has to hold over one atom a nm² of each of its foreign elements, even if only in whole ligands, so a solid may be favoured within a window too. Of several, the one that gains most for each of its atoms is named, though another may be more stable. All four functionals put every checked deposition from a halide, a carbonyl or RuO4 too far uphill, by about half of its enthalpy's mean size, so a lack of growth, or etching, may be false even where they agree.", "doubt": "On a nitride the model has only some of the states through which a real cycle may run, and the metal has to lose its halogens and organic ligands before it joins the film. That can decide the outcome, so a lack of growth may be false. Whether the film grows up to 400 °C in rev-vdW-DF2 is reversed if a metal atom can join or leave the film with one halogen, as at a kink.", "rev-vdW-DF2": {"outcomes": {"50 to 650 °C": "no growth of TiN"}, "°C": [100, 150, 200, 250, 300, 350, 400], "Ti in a cycle": [0, 0, 0, 0, 0, 0, 0.03], "N in a cycle": [0, 0, 0, 0, 0, 0, 0.03], "Ti from the precursor alone": [0, 0, 0, 0, 0, 0, 0], "at_400_°C_where_the_cycles_give_no_growth": {"left_on_each_nm2": {"Ti(NH)I3*": 0.77, "TiNI3*": 0.65, "I*": 0.41, "TiNI2*": 0.2}, "most_limiting_step": "TiNI* → TiN* + I*, in the dose and purge of H2. Its barrier on the bare face is 1.03 eV. Made ten times faster both ways, it raises the growth a few cycles later from 0.03 to 0.11, the most of 19 tried that pile up no residue. Over the last 20 of 200 more cycles the mean growth is 0.11 with that haste, and 0.03 without."}}, "r²SCAN+rVV10": {"outcomes": {"50 to 650 °C": "no growth of TiN"}, "°C": [100, 150, 200, 250, 300, 350, 400], "Ti in a cycle": [0, 0, 0, 0, 0, 0, 0], "N in a cycle": [0, 0, 0, 0, 0, 0, 0], "Ti from the precursor alone": [0, 0, 0, 0, 0, 0, 0], "at_400_°C_where_the_cycles_give_no_growth": {"left_on_each_nm2": {"I*": 3.7}}}, "optB88-vdW": {"outcomes": {"50 to 650 °C": "no growth of TiN"}, "°C": [100, 150, 200, 250, 300, 350, 400], "Ti in a cycle": [0, 0, 0, 0, 0, 0, 0], "N in a cycle": [0, 0, 0, 0, 0, 0, 0], "Ti from the precursor alone": [0, 0, 0, 0, 0, 0, 0], "at_400_°C_where_the_cycles_give_no_growth": {"left_on_each_nm2": {"I*": 1.3, "TiNI3*": 0.67, "Ti(NH)I3*": 0.28, "TiNI2*": 0.061}, "most_limiting_step": "H* + I* → HI*, in the dose and purge of NH3. Its barrier on the bare face is 1.38 eV. Made ten times faster both ways, it raises the growth a few cycles later from 0.0047 to 0.022, the most of 22 tried that pile up no residue. Over the last 20 of 200 more cycles the mean growth is 0.023 with that haste, and 0.0047 without."}}, "RPBE": {"outcomes": {"50 to 650 °C": "no growth of TiN"}, "°C": [100, 150, 200, 250, 300, 350, 400], "Ti in a cycle": [0, 0, 0, 0, 0, 0, 0], "N in a cycle": [0, 0, 0, 0, 0, 0, 0], "Ti from the precursor alone": [0, 0, 0, 0, 0, 0, 0], "at_400_°C_where_the_cycles_give_no_growth": {"left_on_each_nm2": {"I*": 1.7}, "most_limiting_step": "None was confirmed. Making I* → I(g) ten times faster both ways raises the growth a few cycles later from 3.4e-05 to 5.2e-05, the most of 22 tried that pile up no residue, but that gain fades. Over the last 20 of 200 more cycles the mean growth is 3.6e-05 with that haste, and 3.4e-05 without. No other step was followed so long."}}, "rev-vdW-DF2, if every adsorbate crowds every other": {"50 to 650 °C": "no growth of TiN"}, "rev-vdW-DF2, if a metal atom can join or leave the film with one halogen, as at a kink": {"50 to 325 °C": "no growth of TiN", "350 to 425 °C": "self-limited growth", "450 to 650 °C": "no growth of TiN"}}, "one_simulated_cycle": {"about": "Cycle 27 of rev-vdW-DF2's simulation at 400 °C, on each nm². Only the largest amounts are given.", "doses": [{"dose": "TiI4", "gases_given_off_less_taken_up": {"TiI4(g)": -0.83, "TiI3(g)": 0.8, "HI(g)": 0.38, "H2(g)": 0.014, "I2(g)": 0.0062}, "left_after_its_purge": {"TiNI3*": 1.2, "I*": 0.7, "Ti(NH)I3*": 0.37, "TiNI2*": 0.057}, "change_in_solids": {}}, {"dose": "NH3", "gases_given_off_less_taken_up": {"HI(g)": 0.23, "NH3(g)": -0.084, "H2(g)": 0.039, "N2(g)": 0.026}, "left_after_its_purge": {"TiNI3*": 1.2, "I*": 0.57, "Ti(NH)I3*": 0.31, "TiNI2*": 0.15}, "change_in_solids": {}}, {"dose": "H2", "gases_given_off_less_taken_up": {"H2(g)": -0.38, "HI(g)": 0.29}, "left_after_its_purge": {"Ti(NH)I3*": 0.77, "TiNI3*": 0.65, "I*": 0.41, "TiNI2*": 0.2}, "change_in_solids": {"TiN(s)": 0.024}}]}, "simulated_window_up_to_400_°C": {"rev-vdW-DF2": "none", "r²SCAN+rVV10": "none", "optB88-vdW": "none", "RPBE": "none", "agreement": "No functional has one.", "rev-vdW-DF2, if every adsorbate crowds every other": "none", "rev-vdW-DF2, if the steps whose tops weren't found have no barrier": "none", "rev-vdW-DF2, if a metal atom can join or leave the film with one halogen, as at a kink": "350 to 400 °C"}}